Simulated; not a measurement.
{"formula": "Ba2Co(SeO3)2Cl2", "space_group": "Pnnm", "property": "Bader charges", "method": {"name": "r²SCAN+U (U = 2.3 eV on Co), with Bader's analysis of the density", "program": "our DFT code", "known_error": "In our tests on over 100 crystals, our DFT code's and VASP's mean charges of an element differed by 0.01 e in the median, and by about 0.3 e at most, in perchlorates, where our DFT code's match a calculation with all the electrons."}, "notes": ["A Bader charge is not an oxidation state: in a salt it's usually smaller, and in an alloy it also counts how the atoms share the space.", "Our own script averages the atoms' charges, and gives any maximum of the density on a bond between two like atoms of a non-metal or metalloid to those atoms.", "The remaining notes are on the crystal's structure and ground state.", "In our tests on oxides, the gap in r²SCAN with a U missed measured ones by 0.5 eV on average, and was about as often too wide as too narrow.", "r²SCAN+U can choose the wrong magnetic order, or give one to a crystal that really has none."], "structure": {"cell": {"a": 6.781, "b": 12.687, "c": 5.398}, "sites": [["Ba", "4g", 0.2981, 0.269, 0], ["Co", "2a", 0, 0, 0], ["Se", "4g", 0.2459, 0.5728, 0], ["Cl", "4g", 0.3218, 0.897, 0], ["O", "4g", 0.0881, 0.6745, 0], ["O", "8h", 0.1005, 0.1086, 0.2599]], "relaxed_in": "r²SCAN+U (U = 2.3 eV on Co)", "starting_structure": "a measured one from the Crystallography Open Database"}, "values": {"mean_charges_e": {"Ba": 1.66, "Co": 1.41, "Se": 2.02, "Cl": -0.77, "O": -1.21}, "mean_basin_volumes_Å3": {"Ba": 24.2, "Co": 9.8, "Se": 15.8, "Cl": 28.4, "O": 14.3}}, "ground_state": {"method": "r²SCAN+U", "program": "our DFT code", "energy_above_hull_meV_per_atom": 0, "magnetic_order": "antiferromagnetic"}, "run_times": {"this_property": ["Our DFT code, r²SCAN+U single point with Bader charges (52 atoms, 48 k-points, spin-polarised): 3.1 min on 16 vCPUs (AMD EPYC)."]}}